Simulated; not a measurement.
{"formula": "Ba3Ni(CN)3", "space_group": "P6_3/m", "property": "orbital make-up of the electronic states", "method": {"name": "r²SCAN, with Löwdin's projections of the states", "program": "our DFT code", "known_error": "In our tests on 61 crystals, our DFT code and VASP agreed within 0.05 eV on a centre and 1 point on a share nine times in ten, but another choice of orbitals often changes a share by 10 to 60% of itself, and typically moves a centre by 0.1 eV, or by 0.3 for an early metal's d and 0.7 for a metal's p."}, "notes": ["Our DFT code projects the states on free atoms' orbitals, made orthogonal by Löwdin's method, and our own script averages over energy, so counts and shares are approximate.", "A shell's centre is the mean energy of the middle 80% of its filled states, over all its element's atoms, and its marks are the means around their 10% and 90% points. Its count includes its share of the bonds, so a formally empty shell has one too.", "What a shell has below the lowest energy that is counted, as in the 2s bands of N, O and F, is left out, so its count can be short.", "Energies are from the Fermi level, and states are counted down to −12 eV, or −17 for Ba 5p. A shell may have gaps between its marks, so its centre is a mean and needn't be a level. Weight in a distant band can pull a mark far out, and the centre too.", "Densities of states are of both spins, and are converged to about 5%, except beside narrow peaks and in dips. Those at the Fermi level are averaged over about 0.1 eV, so beside a steep edge they take in its tail.", "The rest of the states lies in shells that aren't named, such as most elements' outer s, or in no orbital, as between the atoms. Most metals' empty p shells aren't projected on, so their neighbours' counts and shares take in part of that weight.", "The empty d shell of Ba is projected on for the shares, and not for the counts.", "The d shell of Ba is wide enough to take in part of the neighbours' states, so its weight at the Fermi level can be too high.", "These states are calculated without spin–orbit coupling, which would split Ba 5p."], "caution": "The crystal's structure or ground state is in some doubt; see the notes after the results.", "values": {"filled_shells": {"Ba 5p": {"electrons_per_atom": 5.9, "centre_eV": -14.77, "lower_mark_eV": -15.0, "upper_mark_eV": -13.9}, "Ni 3d": {"electrons_per_atom": 8.7, "centre_eV": -3.52, "lower_mark_eV": -7.2, "upper_mark_eV": -2.9}, "C 2p": {"electrons_per_atom": 2.8, "centre_eV": -6.59, "lower_mark_eV": -9.1, "upper_mark_eV": -2.8}, "N 2p": {"electrons_per_atom": 3.9, "centre_eV": -6.4, "lower_mark_eV": -8.3, "upper_mark_eV": -2.8}}, "states_at_the_fermi_level_per_eV_per_atom": 0.2, "mean_states_per_eV_per_atom_in_ranges_from_the_fermi_level": {"−1.5 to 0 eV": 0.17, "−0.3 to 0 eV": 0.15, "0 to 0.3 eV": 0.28, "0 to 1.5 eV": 0.56}, "shares_at_the_fermi_level_percent": {"Ba 5d": 61, "C 2p": 15, "Ni 3d": 10, "N 2p": 5, "the rest": 9}, "states_at_the_fermi_level_per_eV_per_atom_of_its_element": {"Ba 5d": 0.4, "Ni 3d": 0.2, "C 2p": 0.096, "N 2p": 0.035}}, "structure": {"cell": {"a": 9.2, "c": 5.789}, "sites": [["Ba", "6h", 0.3543, 0.0561, 0.25], ["Ni", "2c", "1/3", "2/3", 0.25], ["C", "6h", 0.1474, 0.6806, 0.25], ["N", "6h", 0.0192, 0.689, 0.25]], "relaxed_in": "r²SCAN", "starting_structure": "a calculated one from the Open Quantum Materials Database"}, "ground_state": {"method": "r²SCAN", "program": "our DFT code", "energy_above_hull_meV_per_atom": 0, "magnetic_order": "none"}, "notes_on_the_results": {"notes": ["Within 1.5 eV of the Fermi level the density of states, per eV and atom and averaged over about 0.1 eV, is highest (0.90) at +1.15 eV. Unaveraged, it is under 0.002, as in a gap or a very light band, from about −1.04 to −0.69 eV.", "The remaining notes are on the crystal's structure and ground state.", "The ground state's bands, in r²SCAN, touch or overlap only slightly, and that functional can close a real gap."]}, "run_times": {"this_property": ["Our DFT code, r²SCAN single point with density of states, 2 runs (20 atoms, 150 k-points, 972-point k-mesh for the density of states): 37 to 42 s each on 16 vCPUs (AMD EPYC).", "Of these, the runs added for the analysis of the shells (methods run: r²SCAN) used 9.9 vCPU-minutes.", "Of these, the runs added for the analysis of the Fermi level (methods run: r²SCAN) used 11 vCPU-minutes.", "A calculation may also rest on runs that weren't added for it."]}}